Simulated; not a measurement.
{"formula": "RbI2Br4", "space_group": "Fddd", "property": "orbital make-up of the electronic states", "method": {"name": "r²SCAN+rVV10, with Löwdin's projections of the states", "program": "our DFT code", "known_error": "In our tests on 61 crystals, our DFT code and VASP agreed within 0.05 eV on a centre and 1 point on a share nine times in ten, but another choice of orbitals often changes a share by 10 to 60% of itself, and typically moves a centre by 0.1 eV, or by 0.3 for an early metal's d and 0.7 for a metal's p."}, "notes": ["Our DFT code projects the states on free atoms' orbitals, made orthogonal by Löwdin's method, and our own script averages over energy, so counts and shares are approximate.", "A shell's centre is the mean energy of the middle 80% of its filled states, over all its element's atoms, and its marks are the means around their 10% and 90% points. Its count includes its share of the bonds, so a formally empty shell has one too.", "Energies are from the Fermi level, and states are counted down to −17 eV. A shell may have gaps between its marks, so its centre is a mean and needn't be a level. Weight in a distant band can pull a mark far out, and the centre too.", "Densities of states are of both spins, and are converged to about 5%, except beside narrow peaks and in dips. Those at the Fermi level are averaged over about 0.1 eV, so beside a steep edge they take in its tail.", "The empty d shell of Rb isn't projected on, though those of Ca, Sr and Ba are. So the other atoms' figures take in part of that weight, and can read up to about a fifth higher than they would beside one of those three.", "The rest of the states lies in shells that aren't named, such as most elements' outer s, or in no orbital, as between the atoms. Most metals' empty p shells aren't projected on, so their neighbours' counts and shares take in part of that weight.", "These states are calculated without spin–orbit coupling, which would split Br 4p, I 5p and Rb 4p.", "The remaining notes are on the crystal's structure and ground state.", "The crystal's relaxation began in space group C2/c with 14 atoms in the primitive cell, and ended within 0.03 Å of the higher symmetry of space group Fddd."], "caution": "The crystal's structure or ground state is in some doubt; see the notes after the results.", "values": {"filled_shells": {"Rb 4p": {"electrons_per_atom": 6.0, "centre_eV": -10.23, "lower_mark_eV": -10.3, "upper_mark_eV": -10.2}, "I 5p": {"electrons_per_atom": 4.7, "centre_eV": -2.33, "lower_mark_eV": -5.0, "upper_mark_eV": -0.4}, "Br 4p": {"electrons_per_atom": 5.4, "centre_eV": -2.11, "lower_mark_eV": -4.3, "upper_mark_eV": -0.8}}, "states_at_the_fermi_level_per_eV_per_atom": 0.48, "mean_states_per_eV_per_atom_in_ranges_from_the_fermi_level": {"−1.5 to 0 eV": 0.87, "−0.3 to 0 eV": 0.53, "0 to 0.3 eV": 0.47, "0 to 1.5 eV": 0.095}, "shares_at_the_fermi_level_percent": {"I 5p": 52, "Br 4p": 47, "the rest": 1}, "states_at_the_fermi_level_per_eV_per_atom_of_its_element": {"I 5p": 0.86, "Br 4p": 0.4}}, "structure": {"origin_choice": 2, "cell": {"a": 8.326, "b": 15.921, "c": 17.15}, "sites": [["Rb", "8a", 0.125, 0.125, 0.125], ["I", "16d", 0.5, 0.5, 0.5], ["Br", "32h", 0.0576, 0.0053, 0.2932]], "relaxed_in": "r²SCAN+rVV10", "starting_structure": "a calculated one from the Alexandria database"}, "ground_state": {"method": "r²SCAN+rVV10", "program": "our DFT code", "energy_above_hull_meV_per_atom": 100, "magnetic_order": "none"}, "notes_on_the_results": {"notes": ["Within 1.5 eV of the Fermi level the density of states, per eV and atom and averaged over about 0.1 eV, is highest (1.95) at the lower end of that range. Within 1.5 eV of the Fermi level it is lowest (0.000) at +1.15 eV.", "The remaining notes are on the crystal's structure and ground state.", "In our runs, under 1% of the halogen-rich crystals that began from a measured structure were metals without moments. So the real crystal may distort, split its valences or take moments, and have a gap, though HSE06 seldom opened one in such a metal's own structure."]}, "run_times": {"this_property": ["Our DFT code, r²SCAN+rVV10 single point with density of states (14 atoms, 180 k-points, 900-point k-mesh for the density of states): 2.0 min on 16 vCPUs (Intel Xeon)."]}}